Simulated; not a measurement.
{"formula": "KMgF3", "space_group": "Pm-3m", "property": "point defect", "of": {"defect": "Li on Mg's site"}, "method": {"name": "HSE06 supercell at one k-point, with the atoms held where r²SCAN left them after a search in PBEsol, and corrected for its size", "program": "VASP 6.6.1, with our DFT code for the band gap and the permittivities, and pydefect 0.10.1 for the correction", "known_error": "Only two deep acceptors' levels were checked, which were 0.06 and 0.13 eV deeper than measured; it binds localised holes less deeply than our study in r²SCAN, by up to 2 eV in the widest gaps."}, "notes": ["Charges from +1 to −1 were calculated, in a supercell of 60 atoms whose images lie 9.8 Å apart. There, at one mean-value k-point, away from Γ, VASP relaxed nine defect structures with PBEsol, and then, with r²SCAN, the best at each charge that the defect held. A relaxation stops, often at its first step in the second functional, once it is predicted to gain under 4 meV more in the first or 8 meV in the second, and that gain is counted. One that runs out of steps may have up to 50 meV left. The size correction (after Kumagai and Oba) uses a static permittivity of 6.2.", "Only the nearest neighbours are listed, so longer bonds may be left out.", "The remaining notes are on the crystal's structure and ground state.", "The gap of a halide in r²SCAN is typically 25 to 35% too narrow, by our tests."], "caution": "Some of these results are doubtful; see the notes after them.", "structure": {"cell": {"a": 3.981}, "sites": [["K", "1a", 0, 0, 0], ["Mg", "1b", 0.5, 0.5, 0.5], ["F", "3c", 0, 0.5, 0.5]], "relaxed_in": "r²SCAN", "starting_structure": "a measured one from the Crystallography Open Database"}, "values": {"host_band_gap_eV": 9.61, "stable_charges": [0, -1], "further_charges_may_be_stable": true, "transition_levels": [{"charges": "0/-1", "above_valence_band_eV": 0.78, "below_conduction_band_eV": 8.82}]}, "ground_state": {"method": "r²SCAN", "program": "our DFT code", "energy_above_hull_meV_per_atom": 0, "magnetic_order": "none"}, "notes_on_the_results": {"notes": ["VASP then ran HSE06 on two of the defect's structures and on the perfect cell, with the atoms held. Those are the states that were stable in r²SCAN or might become so, and the hybrid hasn't tested any other charge. The valence-band top is the perfect cell's highest level, moved by r²SCAN's step from its k-point to the true top, and the gap of 9.6 eV is HSE06's by our DFT code.", "As the Fermi level rises through the gap, the defect's charge goes from 0 to −1. (0/−1) lies 0.78 eV above the valence-band top and 8.82 eV below the conduction-band bottom. No positive state was found to be stable in the gap (but no starting structure put a second hole into the first one's distortion).", "Counting from the valence-band top, the study from r²SCAN's energies, in the same gap, has (0/−1) at 2.60 eV. That study's energy at a charge of 0 isn't plain r²SCAN's, whose self-interaction tends to spread a carrier. The trapped hole's energy is taken from its orbital, as calculated in the same structure without that carrier.", "At a charge of −1, it has 6 F at 2.03 to 2.09 Å, where Mg had 6 F at 1.99 Å. At a charge of 0, with one unpaired electron and 63% of the atoms' spin on one F, it has 6 F at 1.86 to 2.15 Å, where Mg had 6 F at 1.99 Å.", "With self-interaction taken out, the study in r²SCAN traps a hole 2.60 eV from the valence-band top, at a charge of 0. Methods can differ by half an eV or more on such a carrier, even on one structure.", "HSE06 often makes so wide a gap too narrow, by a few tenths of an eV or, in the widest, by over 2 eV, so levels may lie further from one edge or both than is given, and one just inside the true gap may be missed."]}, "run_times": {"this_property": ["Our DFT code, r²SCAN single point (5 atoms, 128 k-points): 5 s on 4 vCPUs (AMD EPYC).", "Our DFT code, HSE06 single point with band energies (5 atoms, 5×5×5 k-mesh, bands at 1 k-point): 14 s on 16 vCPUs (AMD EPYC).", "Our DFT code, r²SCAN single point with band energies (5 atoms, 250 k-points, bands at 4 k-points): 5 s on 4 vCPUs (AMD EPYC).", "Our DFT code, r²SCAN DFPT Γ-point phonons, permittivity and Born charges with their ground state (5 atoms, 128 k-points, further k-points of its own for the field's response): 13 s on 4 vCPUs (AMD EPYC).", "pydefect, finite-size charge corrections, 17 runs: 2 to 4 s each on 4 vCPUs, summing to 45 s.", "Its runs, timed or not, include those on the perfect crystal, and the semilocal search for the defect's structures."]}}